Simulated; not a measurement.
{"material": "In₀.₁₈₇₅Ga₀.₈₁₂₅As₀.₈₇₅P₀.₁₂₅/Ge on Ge(110)", "family": "junctions between semiconductors of different families", "design": {"substrate": "Ge", "face": "110", "first": "In0.1875Ga0.8125As0.875P0.125", "second": "Ge"}, "junction": "In₀.₁₈₇₅Ga₀.₈₁₂₅As₀.₈₇₅P₀.₁₂₅/Ge on Ge(110)", "substrate": "Ge", "face": "110", "method": "VASP. Each layer is strained to the substrate's lattice and relaxed in r²SCAN+rVV10. Its band edges are HSE06's, plus the shift that spin–orbit coupling gives the valence edge in r²SCAN. A superlattice of the two, relaxed in r²SCAN, lines them up. An alloy's conduction edge is the centre of its lowest unfolded valley. Its valence edge comes from the centre of its cell's three top levels, split again by the standard three-band formula, with its parents' calculated splitting under this strain and the cell's own strength of spin–orbit coupling.", "check_against_measurements": {"summary": "Against 14 measured junctions between families, the barrier for holes missed by 0.38 eV on average and by up to 0.75. Ten have germanium or its tin alloy as one side, six of them from one laboratory, and all ten steps came out too large in size. Only two join a III–V to a II–VI, and both came out about 0.2 eV too small. The other two, with silicon and copper chloride, came out 0.6 eV too small, and silicon-rich layers were left out of these rules after that was seen. Ten were measured on (001), where the offset depends on the interface's make-up, and all were calculated on (110). Barriers for electrons missed by 0.34 on average, their changes were no better than predicting none, and the gaps weren't scored.", "properties": {"barrier for holes": {"bar": "missed, with values 0.38 eV off on average against a bar of 0.34, though its error in a change is 0.17 where predicting no change has 0.49", "least_change_taken_as_resolved": "0.65 eV"}}, "failed": {"barrier for electrons": "an error in a change of 0.34 eV, against a bar of 0.17 and 0.33 for predicting no change"}}, "limits": "The atoms are at rest and the interfaces abrupt. Each layer is taken as coherent and uniform, whether or not it could be grown so. This method's gaps are mostly too small, by up to about 0.3 eV in cubic III–V compounds, 0.5 in cubic II–VI ones and 0.9 in ZnO, so it can close a narrow gap that is really open. Real interfaces between families mix and dope each other, which is left out. Against the centre of the top levels in cells of 256 atoms, in r²SCAN without spin–orbit coupling, an alloy's valence edge was mostly within 0.04 eV, but up to 0.12 too low in alloys of very unlike anions, whose highest, partly localised level lay up to 0.18 above it. The small cell also mixes the valleys, so the conduction edge can lie 0.3 eV above the cell's lowest level, and is then uncertain by about 0.1.", "definition": "A barrier is the step in energy that a carrier meets in passing from the first layer into the second, as the mean of the superlattice's two interfaces. For electrons it is the second layer's conduction edge less the first's, and for holes the first layer's valence edge less the second's.", "barriers_eV": {"HSE06": {"electrons": 0.074, "holes": -0.535}, "HSE06 with spin–orbit coupling": {"electrons": 0.074, "holes": -0.541}}, "alignment_as_calculated": "of type II, with electrons in the first layer and holes in the second, whose edges lie 0.64 eV apart (within the method's error of touching), though its smaller barrier is near enough to zero for the method's error to change the type", "first_layer": {"material": "In0.1875Ga0.8125As0.875P0.125", "cell": "one special quasirandom structure of 32 atoms", "unstrained_a_by_Vegards_law_A": 5.706, "mean_strain_in_plane_percent": -0.98, "strain_along_growth_axis_percent": 0.62, "mean_tensile_stress_in_plane_GPa": -1.5, "mean_bond_lengths_A": {"Ga–As": 2.444, "Ga–P": 2.381, "In–As": 2.579, "In–P": 2.531}, "band_gap_eV": {"HSE06": 1.273, "HSE06 with spin–orbit coupling": 1.183}, "HSE06_valleys_above_conduction_edge_eV": {"Γ": [0.0], "L": [0.52, 0.51, 0.37, 0.35], "X": [0.73, 0.73, 0.58], "Δ": [0.74, 0.73, 0.59]}, "splitting_of_top_two_valence_bands_from_its_parents_under_this_strain_eV": 0.069, "small_cells_own_highest_level_above_the_valence_edge_eV": 0.004, "structure_before_relaxing": {"cell_A": [[7.99, 0.0, 0.0], [0.0, 11.3, 0.0], [0.0, 0.0, 8.117]], "symbols": ["In", "As", "In", "As", "Ga", "As", "Ga", "As", "Ga", "As", "In", "As", "Ga", "As", "Ga", "P", "Ga", "As", "Ga", "As", "Ga", "As", "Ga", "As", "Ga", "As", "Ga", "As", "Ga", "P", "Ga", "As"], "positions_A": [[0.0, 0.0, 1.015], [0.0, 1.412, 3.044], [1.998, 2.825, 3.044], [1.998, 4.238, 1.015], [0.0, 0.0, 5.073], [0.0, 1.412, 7.103], [1.998, 2.825, 7.103], [1.998, 4.238, 5.073], [0.0, 5.65, 1.015], [0.0, 7.062, 3.044], [1.998, 8.475, 3.044], [1.998, 9.888, 1.015], [0.0, 5.65, 5.073], [0.0, 7.062, 7.103], [1.998, 8.475, 7.103], [1.998, 9.888, 5.073], [3.995, 0.0, 1.015], [3.995, 1.412, 3.044], [5.993, 2.825, 3.044], [5.993, 4.238, 1.015], [3.995, 0.0, 5.073], [3.995, 1.412, 7.103], [5.993, 2.825, 7.103], [5.993, 4.238, 5.073], [3.995, 5.65, 1.015], [3.995, 7.062, 3.044], [5.993, 8.475, 3.044], [5.993, 9.888, 1.015], [3.995, 5.65, 5.073], [3.995, 7.062, 7.103], [5.993, 8.475, 7.103], [5.993, 9.888, 5.073]]}, "structure_after_relaxing": {"cell_A": [[7.99, 0.0, 0.0], [0.0, 11.3, 0.0], [0.0, 0.0, 8.119]], "symbols": ["In", "As", "In", "As", "Ga", "As", "Ga", "As", "Ga", "As", "In", "As", "Ga", "As", "Ga", "P", "Ga", "As", "Ga", "As", "Ga", "As", "Ga", "As", "Ga", "As", "Ga", "As", "Ga", "P", "Ga", "As"], "positions_A": [[-0.03, 0.001, 0.981], [-0.082, 1.391, 3.155], [2.024, 2.872, 3.056], [2.004, 4.327, 0.913], [0.014, -0.039, 5.127], [0.002, 1.504, 7.007], [2.02, 2.865, 7.086], [2.013, 4.352, 5.171], [-0.029, 5.668, 0.977], [-0.079, 6.986, 3.048], [2.012, 8.505, 3.107], [2.097, 9.864, 0.91], [-0.039, 5.662, 5.107], [-0.007, 7.095, 7.094], [2.058, 8.462, 7.044], [2.005, 9.951, 5.183], [4.034, -0.003, 0.98], [4.074, 1.305, 3.05], [5.963, 2.841, 3.071], [5.983, 4.217, 0.998], [3.984, -0.032, 5.111], [4.007, 1.42, 7.098], [5.98, 2.848, 7.083], [5.966, 4.243, 5.094], [4.02, 5.7, 0.93], [4.07, 6.958, 3.055], [5.972, 8.443, 3.067], [5.901, 9.757, 1.002], [4.024, 5.698, 5.146], [4.002, 7.069, 7.077], [5.933, 8.422, 7.086], [5.986, 9.846, 5.098]]}}, "second_layer": {"material": "Ge", "cell": "four atoms", "unstrained_a_by_Vegards_law_A": 5.65, "mean_strain_in_plane_percent": 0.0, "strain_along_growth_axis_percent": -0.0, "mean_tensile_stress_in_plane_GPa": -0.1, "mean_bond_lengths_A": {"Ge–Ge": 2.447}, "band_gap_eV": {"HSE06": 0.812, "HSE06 with spin–orbit coupling": 0.716}, "HSE06_valleys_above_conduction_edge_eV": {"L": [-0.0, -0.0, 0.0, 0.0], "Γ": [0.09], "Δ": [0.24, 0.24, 0.24], "X": [0.44, 0.44, 0.44]}, "r2SCAN_splitting_of_top_two_valence_bands_eV": 0.0, "structure_before_relaxing": {"cell_A": [[3.995, 0.0, 0.0], [0.0, 5.65, 0.0], [0.0, 0.0, 3.995]], "symbols": ["Ge", "Ge", "Ge", "Ge"], "positions_A": [[0.0, 0.0, 0.999], [0.0, 1.412, 2.996], [1.998, 2.825, 2.996], [1.998, 4.238, 0.999]]}, "structure_after_relaxing": {"cell_A": [[3.995, 0.0, 0.0], [0.0, 5.65, 0.0], [0.0, 0.0, 3.995]], "symbols": ["Ge", "Ge", "Ge", "Ge"], "positions_A": [[0.0, 0.0, 0.999], [0.0, 1.412, 2.996], [1.998, 2.825, 2.996], [1.998, 4.238, 0.999]]}}, "superlattice_before_relaxing": {"cell_A": [[7.99, 0.0, 0.0], [0.0, 11.3, 0.0], [0.0, 0.0, 32.22]], "symbols": ["In", "As", "In", "As", "Ga", "As", "Ga", "As", "Ga", "As", "In", "As", "Ga", "As", "Ga", "P", "Ga", "As", "Ga", "As", "Ga", "As", "Ga", "As", "Ga", "As", "Ga", "As", "Ga", "P", "Ga", "As", "In", "As", "In", "As", "Ga", "As", "Ga", "As", "Ga", "As", "In", "As", "Ga", "As", "Ga", "P", "Ga", "As", "Ga", "As", "Ga", "As", "Ga", "As", "Ga", "As", "Ga", "As", "Ga", "P", "Ga", "As", "Ge", "Ge", "Ge", "Ge", "Ge", "Ge", "Ge", "Ge", "Ge", "Ge", "Ge", "Ge", "Ge", "Ge", "Ge", "Ge", "Ge", "Ge", "Ge", "Ge", "Ge", "Ge", "Ge", "Ge", "Ge", "Ge", "Ge", "Ge", "Ge", "Ge", "Ge", "Ge", "Ge", "Ge", "Ge", "Ge", "Ge", "Ge", "Ge", "Ge", "Ge", "Ge", "Ge", "Ge", "Ge", "Ge", "Ge", "Ge", "Ge", "Ge", "Ge", "Ge", "Ge", "Ge", "Ge", "Ge", "Ge", "Ge", "Ge", "Ge", "Ge", "Ge", "Ge", "Ge"], "positions_A": [[7.96, 0.001, 0.981], [7.908, 1.391, 3.155], [2.024, 2.872, 3.056], [2.004, 4.327, 0.913], [0.014, 11.261, 5.127], [0.002, 1.504, 7.007], [2.02, 2.865, 7.086], [2.013, 4.352, 5.171], [7.962, 5.668, 0.977], [7.912, 6.986, 3.048], [2.012, 8.505, 3.107], [2.097, 9.864, 0.91], [7.952, 5.662, 5.107], [7.983, 7.095, 7.094], [2.058, 8.462, 7.044], [2.005, 9.951, 5.183], [4.034, 11.297, 0.98], [4.074, 1.305, 3.05], [5.963, 2.841, 3.071], [5.983, 4.217, 0.998], [3.984, 11.268, 5.111], [4.007, 1.42, 7.098], [5.98, 2.848, 7.083], [5.966, 4.243, 5.094], [4.02, 5.7, 0.93], [4.07, 6.958, 3.055], [5.972, 8.443, 3.067], [5.901, 9.757, 1.002], [4.024, 5.698, 5.146], [4.002, 7.069, 7.077], [5.933, 8.422, 7.086], [5.986, 9.846, 5.098], [7.96, 0.001, 9.1], [7.908, 1.391, 11.275], [2.024, 2.872, 11.175], [2.004, 4.327, 9.033], [0.014, 11.261, 13.246], [0.002, 1.504, 15.127], [2.02, 2.865, 15.205], [2.013, 4.352, 13.29], [7.962, 5.668, 9.096], [7.912, 6.986, 11.168], [2.012, 8.505, 11.226], [2.097, 9.864, 9.029], [7.952, 5.662, 13.226], [7.983, 7.095, 15.214], [2.058, 8.462, 15.163], [2.005, 9.951, 13.303], [4.034, 11.297, 9.1], [4.074, 1.305, 11.17], [5.963, 2.841, 11.191], [5.983, 4.217, 9.117], [3.984, 11.268, 13.23], [4.007, 1.42, 15.217], [5.98, 2.848, 15.202], [5.966, 4.243, 13.213], [4.02, 5.7, 9.05], [4.07, 6.958, 11.174], [5.972, 8.443, 11.187], [5.901, 9.757, 9.121], [4.024, 5.698, 13.265], [4.002, 7.069, 15.197], [5.933, 8.422, 15.206], [5.986, 9.846, 13.217], [7.99, 0.0, 17.238], [7.99, 1.412, 19.235], [1.998, 2.825, 19.235], [1.998, 4.238, 17.238], [7.99, 0.0, 21.233], [7.99, 1.412, 23.23], [1.998, 2.825, 23.23], [1.998, 4.238, 21.233], [7.99, 0.0, 25.228], [7.99, 1.412, 27.226], [1.998, 2.825, 27.226], [1.998, 4.238, 25.228], [7.99, 0.0, 29.223], [7.99, 1.412, 31.221], [1.998, 2.825, 31.221], [1.998, 4.238, 29.223], [7.99, 5.65, 17.238], [7.99, 7.062, 19.235], [1.998, 8.475, 19.235], [1.998, 9.888, 17.238], [7.99, 5.65, 21.233], [7.99, 7.062, 23.23], [1.998, 8.475, 23.23], [1.998, 9.888, 21.233], [7.99, 5.65, 25.228], [7.99, 7.062, 27.226], [1.998, 8.475, 27.226], [1.998, 9.888, 25.228], [7.99, 5.65, 29.223], [7.99, 7.062, 31.221], [1.998, 8.475, 31.221], [1.998, 9.888, 29.223], [3.995, 0.0, 17.238], [3.995, 1.412, 19.235], [5.993, 2.825, 19.235], [5.993, 4.238, 17.238], [3.995, 0.0, 21.233], [3.995, 1.412, 23.23], [5.993, 2.825, 23.23], [5.993, 4.238, 21.233], [3.995, 0.0, 25.228], [3.995, 1.412, 27.226], [5.993, 2.825, 27.226], [5.993, 4.238, 25.228], [3.995, 0.0, 29.223], [3.995, 1.412, 31.221], [5.993, 2.825, 31.221], [5.993, 4.238, 29.223], [3.995, 5.65, 17.238], [3.995, 7.062, 19.235], [5.993, 8.475, 19.235], [5.993, 9.888, 17.238], [3.995, 5.65, 21.233], [3.995, 7.062, 23.23], [5.993, 8.475, 23.23], [5.993, 9.888, 21.233], [3.995, 5.65, 25.228], [3.995, 7.062, 27.226], [5.993, 8.475, 27.226], [5.993, 9.888, 25.228], [3.995, 5.65, 29.223], [3.995, 7.062, 31.221], [5.993, 8.475, 31.221], [5.993, 9.888, 29.223]]}, "superlattice_after_relaxing": {"cell_A": [[7.99, 0.0, 0.0], [0.0, 11.3, 0.0], [0.0, 0.0, 32.22]], "symbols": ["In", "As", "In", "As", "Ga", "As", "Ga", "As", "Ga", "As", "In", "As", "Ga", "As", "Ga", "P", "Ga", "As", "Ga", "As", "Ga", "As", "Ga", "As", "Ga", "As", "Ga", "As", "Ga", "P", "Ga", "As", "In", "As", "In", "As", "Ga", "As", "Ga", "As", "Ga", "As", "In", "As", "Ga", "As", "Ga", "P", "Ga", "As", "Ga", "As", "Ga", "As", "Ga", "As", "Ga", "As", "Ga", "As", "Ga", "P", "Ga", "As", "Ge", "Ge", "Ge", "Ge", "Ge", "Ge", "Ge", "Ge", "Ge", "Ge", "Ge", "Ge", "Ge", "Ge", "Ge", "Ge", "Ge", "Ge", "Ge", "Ge", "Ge", "Ge", "Ge", "Ge", "Ge", "Ge", "Ge", "Ge", "Ge", "Ge", "Ge", "Ge", "Ge", "Ge", "Ge", "Ge", "Ge", "Ge", "Ge", "Ge", "Ge", "Ge", "Ge", "Ge", "Ge", "Ge", "Ge", "Ge", "Ge", "Ge", "Ge", "Ge", "Ge", "Ge", "Ge", "Ge", "Ge", "Ge", "Ge", "Ge", "Ge", "Ge", "Ge", "Ge"], "positions_A": [[7.953, 0.006, 0.967], [7.915, 1.283, 3.213], [2.023, 2.765, 3.068], [1.998, 4.268, 0.94], [0.015, 11.156, 5.179], [0.001, 1.405, 7.056], [2.019, 2.768, 7.102], [2.017, 4.254, 5.184], [7.951, 5.631, 0.988], [7.917, 6.889, 3.091], [2.011, 8.416, 3.125], [2.089, 9.843, 0.954], [7.957, 5.567, 5.144], [7.985, 7.002, 7.124], [2.057, 8.371, 7.073], [2.007, 9.852, 5.211], [4.048, 11.272, 0.973], [4.074, 1.2, 3.092], [5.972, 2.72, 3.114], [5.997, 4.142, 1.063], [3.981, 11.17, 5.149], [4.006, 1.327, 7.125], [5.98, 2.753, 7.101], [5.967, 4.153, 5.117], [4.038, 5.626, 0.992], [4.067, 6.864, 3.117], [5.976, 8.338, 3.095], [5.917, 9.717, 1.05], [4.024, 5.609, 5.2], [4.001, 6.979, 7.125], [5.934, 8.329, 7.108], [5.984, 9.75, 5.12], [7.96, -0.084, 9.162], [7.907, 1.317, 11.337], [2.025, 2.793, 11.199], [2.003, 4.232, 9.047], [0.005, 11.157, 13.289], [-0.004, 1.362, 15.222], [1.993, 2.796, 15.276], [2.003, 4.255, 13.329], [7.962, 5.573, 9.117], [7.907, 6.893, 11.183], [2.01, 8.407, 11.242], [2.095, 9.776, 9.054], [7.945, 5.565, 13.236], [7.985, 7.058, 15.188], [2.045, 8.464, 15.221], [2.003, 9.867, 13.303], [4.031, 11.207, 9.124], [4.072, 1.224, 11.185], [5.96, 2.757, 11.199], [5.983, 4.126, 9.129], [3.984, 11.169, 13.229], [3.992, 1.365, 15.189], [5.99, 2.785, 15.251], [5.967, 4.136, 13.226], [4.017, 5.604, 9.085], [4.065, 6.855, 11.211], [5.965, 8.343, 11.188], [5.9, 9.671, 9.136], [4.023, 5.605, 13.31], [3.992, 7.053, 15.205], [5.938, 8.424, 15.258], [5.982, 9.745, 13.203], [7.99, 0.012, 17.254], [7.986, 1.516, 19.192], [1.998, 2.932, 19.223], [2.002, 4.282, 17.194], [7.987, 0.098, 21.191], [7.99, 1.509, 23.189], [1.999, 2.919, 23.215], [1.995, 4.328, 21.222], [7.99, 0.092, 25.177], [7.995, 1.495, 27.172], [1.999, 2.911, 27.198], [2.0, 4.333, 25.208], [8.0, 0.102, 29.176], [7.988, 1.544, 31.135], [2.027, 2.889, 31.142], [2.013, 4.341, 29.18], [7.993, 5.69, 17.226], [7.987, 7.156, 19.198], [1.995, 8.567, 19.221], [2.003, 9.907, 17.188], [7.988, 5.74, 21.199], [7.99, 7.154, 23.2], [1.998, 8.567, 23.209], [1.994, 9.981, 21.213], [7.991, 5.744, 25.204], [7.995, 7.157, 27.205], [1.997, 8.576, 27.205], [1.998, 9.983, 25.204], [8.001, 5.75, 29.208], [7.982, 7.093, 31.253], [2.018, 8.472, 31.164], [2.002, 9.974, 29.218], [3.988, 0.033, 17.249], [3.993, 1.517, 19.201], [5.986, 2.938, 19.198], [5.982, 4.297, 17.16], [3.995, 0.092, 21.198], [3.996, 1.504, 23.201], [5.992, 2.919, 23.212], [5.992, 4.325, 21.211], [3.998, 0.092, 25.201], [3.997, 1.499, 27.204], [5.997, 2.911, 27.217], [5.993, 4.328, 25.215], [3.994, 0.1, 29.215], [4.015, 1.456, 31.251], [5.978, 2.901, 31.157], [5.988, 4.361, 29.197], [3.985, 5.727, 17.179], [3.993, 7.159, 19.182], [5.99, 8.571, 19.217], [5.979, 9.918, 17.184], [3.995, 5.736, 21.181], [3.996, 7.153, 23.184], [5.992, 8.567, 23.213], [5.993, 9.978, 21.216], [3.998, 5.747, 25.191], [3.997, 7.172, 27.184], [6.0, 8.575, 27.22], [5.996, 9.979, 25.212], [3.995, 5.757, 29.171], [4.014, 7.063, 31.228], [5.984, 8.486, 31.162], [5.996, 9.995, 29.224]]}, "run_times": ["r²SCAN+rVV10 relaxation of a strained layer in VASP, 2 runs (4 to 32 atoms): 65 to 1,279 s each on 16 vCPUs (AMD EPYC, Intel Xeon).", "r²SCAN and HSE06 levels of a strained layer in VASP, 2 runs (4 to 32 atoms): 246 to 2,023 s each on 16 vCPUs (Intel Xeon).", "r²SCAN levels of a strained layer, without and with spin–orbit coupling, in VASP, 2 runs (4 to 32 atoms): 62 to 978 s each on 16 vCPUs (AMD EPYC, Intel Xeon).", "r²SCAN relaxation of the superlattice in VASP (128 atoms): 2,426 s on 60 vCPUs (AMD EPYC)."]}